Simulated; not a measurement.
{"formula": "Cu3Sn(PO4)4", "space_group": "Pm", "property": "magnetic ground state among collinear orders", "method": {"name": "r²SCAN", "program": "dft", "known_error": "On insulators without a U in our tests, it told rightly whether a magnet has a net moment or is an antiferromagnet in 124 of 135, missed measured ordered moments by 0.4 μB on average, and gave an order to 9 of 22 that really have none. Its competing phases and elements may have used one too. Put on one zero, their energies agreed within 0.13 meV per atom in nine of ten, but about one magnetic run in fifty ended in another state."}, "notes": ["The moments are spins alone, and a site's is that within a sphere whose radius is about 0.4 of its atom's shortest bond.", "A label such as Cu2 counts that element's sites, in the structure's order.", "The values with spin–orbit coupling rest on a further run, with no atom moved and the spins started along c. All the others leave it out."], "caution": "Some of these results are doubtful; see the notes after them.", "values": {"magnetic_order": "antiferromagnetic", "kind_of_order_is_decided_in_this_method": true, "net_moment_μB_per_formula_unit": 0.0, "site_moments_μB": {"Cu2": [0.63, -0.63], "O1": [0.06, -0.06], "O10": [0.03, -0.03]}, "with_spin_orbit": {"sizes_of_spin_moments_μB": {"Cu": {"from": 0.0, "to": 0.62}}}, "without_it_on_the_same_k_points": {"sizes_of_spin_moments_μB": {"Cu": {"from": 0.0, "to": 0.63}}}, "list_of_orders": [{"order": "the ground state's order (spins opposed in none of the Cu2–Cu2 pairs at 5.02 Å, all at 5.99 Å and none at 9.91 Å)", "energy_meV_per_magnetic_atom": -33}, {"order": "spins opposed in all of the Cu2–Cu2 pairs at 5.02 Å, all at 5.99 Å and none at 9.91 Å", "energy_meV_per_magnetic_atom": -33}, {"order": "spins opposed in all of the Cu2–Cu2 pairs at 5.02 Å, all at 5.99 Å and all at 9.91 Å", "energy_meV_per_magnetic_atom": -33}, {"order": "parallel spins", "energy_meV_per_magnetic_atom": 0}]}, "structure": {"cell": {"a": 5.027, "b": 5.987, "c": 9.917, "beta": 92.35}, "sites": [["Cu", "1a", 0, 0, 0], ["Cu", "1a", 0.243, 0, 0.4977], ["Cu", "1b", 0.5023, 0.5, 0.8861], ["Sn", "1b", 0.8362, 0.5, 0.403], ["P", "1a", 0.4342, 0, 0.8051], ["P", "1a", 0.8019, 0, 0.2883], ["P", "1b", 0.2995, 0.5, 0.59], ["P", "1b", 0.961, 0.5, 0.0789], ["O", "1a", 0.0993, 0, 0.3221], ["O", "1a", 0.1347, 0, 0.8309], ["O", "1a", 0.4632, 0, 0.6527], ["O", "1a", 0.76, 0, 0.1345], ["O", "1b", 0.031, 0.5, 0.2321], ["O", "1b", 0.2631, 0.5, 0.7407], ["O", "1b", 0.5934, 0.5, 0.5608], ["O", "1b", 0.6564, 0.5, 0.0583], ["O", "2c", 0.0946, 0.299, 0.0132], ["O", "2c", 0.1354, 0.3084, 0.5175], ["O", "2c", 0.5842, 0.2, 0.8712], ["O", "2c", 0.6602, 0.2052, 0.3507]], "relaxed_in": "r²SCAN", "starting_structure": "a calculated one from the Materials Project"}, "ground_state": {"method": "r²SCAN", "program": "dft", "energy_above_hull_meV_per_atom": 80}, "notes_on_the_results": {"notes": ["By their coarse meshes of k-points, the list's energies can be several meV off.", "Spins are parallel out to 5.03 Å, and opposed in all of the Cu2–Cu2 pairs at 5.99 Å and in all at 7.82 Å. The spins form alternating (010) layers, 6.0 Å apart.", "This is the lowest state found from 13 collinear starts. The list's distances and energies, per magnetic atom, are from rougher runs with fewer k-points, on the structure relaxed from parallel spins. With the two compared states relaxed and with the full k-points, this state lies 34 meV per magnetic atom below parallel spins. The list leaves out further states, from 0.0 up. In the list, the state at 0 is a metal. The atoms that count as magnetic here are 1/3 of the Cu.", "Without a U, the gap in r²SCAN of a compound with moments on an open d shell can be several times too narrow."]}}